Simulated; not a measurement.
{"formula": "MgZrRhAl", "space_group": "F-43m", "property": "lattice thermal conductivity", "of": {"temperature_K": 300}, "method": {"name": "the phonons' Boltzmann equation with three-phonon, four-phonon and isotope scattering, and wave-like tunnelling between branches, on forces from r²SCAN", "program": "The DFT code, phono3py 4.13 and FourPhonon 1.3, with our own scripts for the force constants", "known_error": "In our test of r²SCAN near 300 K on 44 crystals that are bonded in three dimensions, it lay typically 13% above single crystals' measured values and 50% above polycrystals', and one in ten was off by a factor of 2."}, "notes": ["The crystal is taken as perfectly ordered, and any mixing of its elements on one kind of site, as in a solid solution, would usually lower the conductivity, and greatly if their masses differ widely.", "The conductivity is a mean over directions, for the perfect lattice as it is at 0 K, whether or not that survives to this temperature.", "The force constants were fitted to the forces in 84 randomly displaced supercells, with Born charges found by perturbation theory with r²SCAN.", "The strongest bonds set the cubic forces' share, which says little of a loosely held atom.", "The carriers' medians are weighted by the heat that each mode carries, and that of the free path needn't be the product of the other two. These medians follow whichever modes still carry the heat, so more scattering can raise them.", "Branches are counted from the lowest at each wavevector.", "The phonons' mesh has 3,375 wavevectors, and a listed mode's share of the heat is that of all its equivalent wavevectors together. The modes nearest Γ also stand for the longer waves that the mesh misses, so their shares, and those of the lowest frequencies, depend on the mesh.", "Tunnelling between branches is in the conductivity, and is left out of the shares of the heat and of the medians.", "Wavevectors q are in the reciprocal axes of the conventional cell.", "The remaining notes are on the crystal's structure and ground state.", "In an intermetallic compound, boride, carbide or silicide of a transition metal, the gap in r²SCAN can be too wide as well as too narrow."], "values": {"conductivity_W_per_m_K": 7.6, "isotopically_pure_conductivity_W_per_m_K": 7.7, "conductivity_in_100_nm_grains_W_per_m_K": 5.4, "frequency_below_which_heat_is_carried_in_100_nm_grains_cm-1": {"50%": 86, "90%": 195}, "percent_of_heat_by_the_lowest_three_branches_in_100_nm_grains": 83, "lattice_thermal_diffusivity_mm2_per_s": 3.4, "isochoric_heat_capacity_MJ_per_m3_K": 2.26, "heat_carriers": {"median_free_path_nm": 31, "median_speed_km_per_s": 2.9, "median_lifetime_ps": 10, "percent_of_heat_capacity_that_carries_half_the_heat": 2.1}, "frequency_below_which_heat_is_carried_cm-1": {"50%": 73, "90%": 155}, "percent_of_heat_by_frequency_cm-1": {"0 to 25": 6, "25 to 50": 17, "50 to 75": 29, "75 to 100": 23, "100 to 125": 11, "125 to 150": 4, "150 to 175": 1, "175 to 200": 3, "200 to 225": 2, "over 225": 5}, "percent_of_heat_by_branch": {"1": 34, "2": 26, "3": 27, "4": 1, "5": 1, "6": 4, "7 to 12": 6}, "modes_that_carry_the_most_heat": [{"branch": 3, "at": "q = (1/5, 1/15, 1/15)", "equivalent_wavevectors": 24, "frequency_cm-1": 66, "speed_km_per_s": 5.5, "lifetime_ps": 20, "percent_of_heat": 4.5}, {"branch": 3, "at": "q = (1/15, 1/15, 1/15)", "equivalent_wavevectors": 8, "frequency_cm-1": 38, "speed_km_per_s": 6.2, "lifetime_ps": 28, "percent_of_heat": 3.9}, {"branch": 3, "at": "q = (2/15, 2/15, 0)", "equivalent_wavevectors": 12, "frequency_cm-1": 58, "speed_km_per_s": 5.5, "lifetime_ps": 21, "percent_of_heat": 2.6}, {"branch": 2, "at": "q = (1/15, 1/15, 1/15)", "equivalent_wavevectors": 8, "frequency_cm-1": 17, "speed_km_per_s": 2.9, "lifetime_ps": 75, "percent_of_heat": 2.2}, {"branch": 1, "at": "q = (1/15, 1/15, 1/15)", "equivalent_wavevectors": 8, "frequency_cm-1": 17, "speed_km_per_s": 2.9, "lifetime_ps": 75, "percent_of_heat": 2.2}, {"branch": 1, "at": "q = (1/5, 1/15, 1/15)", "equivalent_wavevectors": 24, "frequency_cm-1": 35, "speed_km_per_s": 3.5, "lifetime_ps": 22, "percent_of_heat": 2.1}, {"branch": 3, "at": "q = (2/15, 0, 0)", "equivalent_wavevectors": 6, "frequency_cm-1": 36, "speed_km_per_s": 5.1, "lifetime_ps": 30, "percent_of_heat": 2.0}, {"branch": 2, "at": "q = (2/15, 0, 0)", "equivalent_wavevectors": 6, "frequency_cm-1": 26, "speed_km_per_s": 3.7, "lifetime_ps": 43, "percent_of_heat": 1.5}], "heat_capacity_weighted_anharmonic_linewidth_percent_of_frequency": 1.0, "cubic_forces_at_classical_thermal_displacements_percent_of_harmonic": 12, "four_phonon_percent_of_heat_carrying_phonons_scattering": 4, "tunnelling_percent_of_conductivity": 3}, "structure": {"cell": {"a": 6.43}, "sites": [["Mg", "4a", 0, 0, 0], ["Zr", "4c", 0.25, 0.25, 0.25], ["Rh", "4b", 0.5, 0.5, 0.5], ["Al", "4d", 0.75, 0.75, 0.75]], "relaxed_in": "r²SCAN", "starting_structure": "a calculated one from the Open Quantum Materials Database"}, "ground_state": {"method": "r²SCAN", "program": "dft", "energy_above_hull_meV_per_atom": 53, "magnetic_order": "none"}, "notes_on_the_results": {"notes": ["The conductivity would be 4% higher without four-phonon scattering, and 1% higher in the relaxation-time approximation.", "Our own correction for the longest sound waves, which phono3py's mesh samples poorly, gives 7% of the conductivity.", "The grains' walls are taken to scatter every phonon. The conductivity in grains includes 0.15 W/(m K) of tunnelling, which was calculated again with the walls' scattering added to the modes' widths.", "By the fitted force constants, the lowest optical mode at Γ is 159 cm⁻¹, with 56% of its kinetic energy on Rh, 18% on Zr and 17% on Mg; and the lowest mode of the waves that double the cell, at L, is 101 cm⁻¹, moving the atoms mostly across the wavevector, with 58% of its kinetic energy on Rh and 33% on Zr. A mode can be low because its atoms are heavy, so these shares needn't show which atom is held most loosely.", "A separate calculation of its harmonic spectrum, by frozen waves, found no imaginary mode at its own wavevectors."]}, "run_times": {"this_property": ["Drawing of randomly displaced supercells: 1 s on 4 vCPUs (Intel Xeon).", "r²SCAN single point, 16 runs (32 atoms): from 6 s (18 k-points) to 19 s (36 k-points) on 16 vCPUs (AMD EPYC), summing to 2.9 min.", "r²SCAN single point, 72 runs: from 10 s (20 atoms, 16 k-points) to 23 s (24 atoms, 24 k-points) on 4 vCPUs (AMD EPYC), summing to 21 min.", "r²SCAN DFPT permittivity and Born charges with their ground state (4 atoms, 7×7×7 k-mesh, further k-points of its own for the field's response): 13 s on 4 vCPUs (AMD EPYC).", "phono3py and FourPhonon, phonon Boltzmann transport with three-phonon scattering and randomly sampled four-phonon processes, after a fit of force constants to given forces (4 atoms, 3,375 three-phonon q-points): 95 s on 16 vCPUs (AMD EPYC).", "Together these used 2.6 vCPU-hours."]}}